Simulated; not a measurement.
{"formula": "TmZrSb", "space_group": "I4/mmm", "property": "relaxed structure and formation energy", "method": {"name": "r²SCAN", "program": "our DFT code", "known_error": "On compounds of trivalent lanthanides with 4f in the core in our tests, it missed measured volumes by 1.5% and five formation enthalpies by 0.1 eV per atom on average. Its competing phases and elements may have used one too. Put on one zero, their energies agreed within 0.13 meV per atom in nine of ten, but about one magnetic run in fifty ended in another state."}, "notes": ["A learned potential took the relaxation's first steps, and DFT finished it. No distortion of lower symmetry was looked for, except any that an order of spins or orbitals brings, so the crystal may be unstable against one.", "The values with spin–orbit coupling rest on a further run, with no atom moved and the spins started along c. All the others leave it out.", "The hull is built from a list of measured and predicted phases of these elements, in the same method. Most of those were relaxed by a learned potential and then loosely by DFT, which in a few left the potential's cell as it was.", "The states at the Fermi level are averaged over about 0.1 eV.", "Our list of phases has no other structure of this formula, so none was compared.", "Tm is calculated as trivalent, with its 4f electrons held in the core, so their moment and levels are left out. Its PAW file is pslibrary's, regenerated with an added f projector that was set by agreement with VASP.", "Holding 4f in the core leaves false steps in formation energy from one lanthanide to the next. The energy above the hull mostly cancels these steps. A frozen 4f shell overstates the lanthanides' contraction. In our r²SCAN tests against measured cells, insulators' volumes were typically 2% too large with Pr or Nd and 1 to 2% too small with Dy to Tm, against 0.5% too large with Y, La or Lu.", "Its values with spin–orbit coupling are our DFT code's without it, plus the changes that VASP finds in r²SCAN, since our DFT code can't add it with our PAW files that hold 4f electrons in the core."], "caution": "Some of these results are doubtful; see the notes after them.", "values": {"formation_energy_eV_per_atom": -0.897, "energy_above_hull_meV_per_atom": 0, "band_gap_eV": 0.0, "states_at_fermi_level_per_eV_per_atom": 0.93, "unenhanced_sommerfeld_coefficient_mJ_per_K2_per_mol_of_atoms": 2.2, "density_g_per_cm3": 8.57, "volume_Å3_per_atom": 24.67, "magnetic_order_without_4f_moments": "ferromagnetic", "kind_of_order_is_decided_in_this_method": false, "net_moment_without_4f_moments_μB_per_formula_unit": 0.19, "formation_energy_with_spin_orbit_eV_per_atom": -0.894, "band_gap_with_spin_orbit_eV": 0.0, "dimensions_of_bonding": 3, "is_polar": false, "nearest_neighbours_Å": {"Zr–Zr": 3.0, "Zr–Sb": 3.07, "Tm–Sb": 3.08}, "neighbours": {"Tm": "5 Sb (4 at 3.08 and 1 at 3.10 Å), 4 Zr at 3.58 Å and 4 Tm at 3.87 Å", "Zr": "4 Zr at 3.00 Å, 4 Sb at 3.07 Å and 4 Tm at 3.58 Å [distorted cuboctahedron]", "Sb": "4 Zr at 3.07 Å and 5 Tm (4 at 3.08 and 1 at 3.10 Å)"}, "lowest_mixture_of_other_formulas": [{"formula": "Tm3Zr2Sb3", "space_group": "P6_3/mcm", "share_of_atoms": 0.889, "formation_energy_eV_per_atom": -0.99, "structure_is_from": "Alexandria"}, {"formula": "Zr", "share_of_atoms": 0.111}], "energy_above_that_mixture_meV_per_atom": -17}, "structure": {"cell": {"a": 4.247, "c": 16.414}, "sites": [["Tm", "4e", 0, 0, 0.1758], ["Zr", "4c", 0, 0.5, 0], ["Sb", "4e", 0, 0, 0.3648]], "relaxed_in": "r²SCAN", "before_relaxation": {"source": "a calculated one from the Materials Project", "space_group": "I4/mmm", "cell": {"a": 4.249, "c": 16.408}, "sites": [["Tm", "4e", 0, 0, 0.1754], ["Zr", "4c", 0, 0.5, 0], ["Sb", "4e", 0, 0, 0.3644]]}}, "notes_on_the_results": {"notes": ["The formation energy is relative to hcp Tm (taken without spin, though weak 5d moments would lower it by about 25 meV per atom), ω-Zr (lower in r²SCAN than its usual form) and rhombohedral Sb.", "The relaxed crystal is itself among the listed phases, one from the Materials Project, and the Materials Project or the COD lists a sample in its space group.", "The magnetic order is undecided, since the lowest states are too close to rank with confidence. DFT often gives a metal weak moments, outside its 4f shells, that the real one lacks, so this one's may not be real.", "Its states at the Fermi level have no value with spin–orbit coupling, since the ground state and the further runs with it and without it don't all have the same net moment, which may or may not be the coupling's doing."]}, "run_times": {"relaxation_and_ground_state": ["Our DFT code, r²SCAN single point, 14 runs: from 9 s (6 atoms, 400 k-points, light settings) to 31 s (6 atoms, 576 k-points, spin-polarised) on 4 vCPUs (AMD EPYC), summing to 4.0 min.", "Our DFT code, r²SCAN single point, 3 runs (12 atoms, spin-polarised): from 17 s (200 k-points, light settings) to 55 s (288 k-points) on 16 vCPUs (AMD EPYC), summing to 1.8 min.", "Our DFT code, r²SCAN relaxation (6 atoms, 243 k-points, spin-polarised, 5 steps): 13 s on 16 vCPUs (AMD EPYC).", "Our DFT code, r²SCAN single point with band energies (6 atoms, 576 k-points, bands at 157 k-points, spin-polarised): 21 s on 16 vCPUs (AMD EPYC)."]}}